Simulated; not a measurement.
{"formula": "Mn3O5F", "space_group": "P-1", "property": "magnetic moments under pressure", "method": {"name": "r²SCAN+U (U = 1.7 eV on Mn), from cells of slightly less and more volume with the shape and atoms relaxed, at 0 K", "program": "dft", "known_error": "In our tests of r²SCAN on three strongly magnetic metals, the net moment's fall with pressure was within 12% of the measured one in two of them, but three times too small in YFe₂, and in 29 crystals whose d ln m/d ln V was 1 or more, another meta-GGA found no magnetic order in half, and typically differed by a factor of two in the rest."}, "notes": ["The remaining notes are on the crystal's structure and ground state.", "r²SCAN+U can choose the wrong magnetic order, or give one to a crystal that really has none."], "caution": "The crystal's structure or ground state is in some doubt; see the notes after the results.", "values": {"log_moment_slope_with_log_volume": 0.44, "hydrostatic_bulk_modulus_GPa": 202}, "structure": {"cell": {"a": 5.333, "b": 5.377, "c": 6.886, "alpha": 73.49, "beta": 72.95, "gamma": 73.65}, "sites": [["Mn", "1a", 0, 0, 0], ["Mn", "1b", 0, 0, 0.5], ["Mn", "2i", 0.3486, 0.3339, 0.1594], ["Mn", "2i", 0.3568, 0.307, 0.6686], ["O", "2i", 0.1088, 0.0957, 0.7046], ["O", "2i", 0.2389, 0.2277, 0.9627], ["O", "2i", 0.3054, 0.6895, 0.0013], ["O", "2i", 0.3586, 0.9826, 0.3304], ["O", "2i", 0.4318, 0.4398, 0.3717], ["F", "2i", 0.0334, 0.6065, 0.6811]], "relaxed_in": "r²SCAN+U (U = 1.7 eV on Mn)", "starting_structure": "a calculated one from the Materials Project"}, "ground_state": {"method": "r²SCAN+U", "program": "dft", "energy_above_hull_meV_per_atom": 33, "magnetic_order": "ferromagnetic", "kind_of_order_is_decided_in_this_method": false}, "notes_on_the_results": {"notes": ["With 2% less and more volume (steps of 0.02 in ln V), and the shape and atoms relaxed, in the same magnetic order, the pressure changes by +4.27 and −3.81 GPa, which is a bulk modulus of 202 GPa. Each 1% of volume changes a by 0.35%, b by 0.34% and c by 0.31%, and the angles too.", "The integral of the spin density's size, which is 1.23 μB per atom, changes by −0.86% when squeezed and by +0.90% when stretched, so d ln m/d ln V is 0.44. The net moment doesn't change.", "The remaining notes are on the crystal's structure and ground state.", "The crystal comes out as a metal with its U, which suits insulators: a U favours moments, and an order of charges or orbitals that would open a gap can be missed."]}, "run_times": {"this_property": ["r²SCAN+U relaxation in a fixed cell, 11 runs (18 atoms, 528 k-points, spin-polarised): from 81 s (3 steps) to 2.8 min (5 steps) on 16 vCPUs (AMD EPYC), summing to 23 min."]}}